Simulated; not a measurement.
{"formula": "CaGa2Br6", "space_group": "R3", "property": "refractive index and optical absorption", "method": {"name": "r²SCAN+rVV10 by independent particles, moved to HSE06's gap, without excitons, local fields, phonons or spin–orbit coupling", "program": "dft", "known_error": "In our tests on 54 crystals with direct gaps over 1.2 eV, it missed the refractive index measured below the gap by 3% on average, while Abbe numbers were about a quarter too high, and absorption near the edge was often only half the measured."}, "notes": ["Local fields would lower the index and the absorption most for light polarised perpendicular to its layers. In our tests on four layered semiconductors, that index less the one within the layers was 0.2 to 0.6 too high, so a large birefringence may be half the real one, and a small one many times too small or of the wrong sign.", "The onsets rest on HSE06's gap, which is too narrow in such halides, and leave out excitons, which lower a real edge and so take back part of that error. In our tests on five, that gap lay from 1.5 eV under the measured edge of absorption to 0.3 above it.", "Coordinates of k are in the reciprocal axes of the conventional cell.", "The remaining notes are on the crystal's structure and ground state.", "The gap of a halide in r²SCAN+rVV10 is typically 25 to 35% too narrow, by our tests."], "caution": "Some of these results are doubtful; see the notes after them.", "values": {"refractive_index_at_long_wavelengths": 1.9, "electronic_permittivity": 3.62, "refractive_index_at_589_nm": 1.96, "refractive_index_at_589_nm_by_polarisation": {"across c": 1.97, "along c": 1.94}, "birefringence_at_long_wavelengths": 0.04, "birefringence_at_589_nm": 0.029, "abbe_number": 22, "onset_of_direct_absorption_at_1_per_μm_eV": 4.19, "onset_above_band_gap_eV": 0.1, "onset_of_direct_absorption_at_10_per_μm_eV": 4.31, "direct_absorption_at_589_nm_per_μm": 0, "efficiency_of_an_ideal_solar_cell_0.5_μm_thick_by_direct_absorption_percent": 0.0}, "structure": {"cell": {"a": 6.788, "c": 21.608}, "sites": [["Ca", "3a", 0, 0, 0], ["Ga", "3a", 0, 0, 0.2784], ["Ga", "3a", 0, 0, 0.3876], ["Br", "9b", 0.009, 0.3276, 0.0916], ["Br", "9b", 0.0087, 0.6822, 0.9082]], "relaxed_in": "r²SCAN+rVV10", "starting_structure": "a guess, made by putting other elements into a known structure and scaling its cell"}, "ground_state": {"method": "r²SCAN+rVV10", "program": "dft", "energy_above_hull_meV_per_atom": 5, "magnetic_order": "none"}, "notes_on_the_results": {"notes": ["Every transition is moved up by 0.60 eV, which makes the least direct gap 4.18 eV, as in HSE06. The band gap in HSE06 is 4.09 eV, and without phonons nothing is absorbed between the two.", "The transition across r²SCAN+rVV10's least direct gap, at the zone-boundary point k = (0, 0, 1.5), is allowed: its Kane energy 2|p|²/m is 1.12 eV, as a mean over polarisations (0.00 across c and 3.3 along c).", "Some polarisation reaches 1 per μm at 4.18 eV, but from 4.81 to 5.10 eV none does, and only at 5.14 eV do they all. By axis, it is first reached at 5.10 eV across c and 4.18 eV along c. In between, the strongest absorption falls back to 0.44 per μm, at 5.06 eV.", "Up to 11 eV, the mean ε₂, smoothed by 0.1 eV, has 5 peaks, of which the lowest in energy and the most prominent are 2.8 at 4.4 eV, 5.2 at 6.4 eV, 6.4 at 7.2 eV and 4.9 at 7.9 eV.", "A weaker band lies below the main absorption, and the onset at 1 per μm may be either's."]}, "run_times": {"this_property": ["HSE06 single point with band energies (9 atoms, 25 k-points, bands at 4 k-points): 33 s on 16 vCPUs (Intel Xeon).", "r²SCAN+rVV10 single point with independent-particle optics (9 atoms, 4×4×4 k-mesh, 95 bands, k·p interpolation between the k-points): 71 s on 4 vCPUs (Intel Xeon).", "r²SCAN+rVV10 single point with independent-particle optics (9 atoms, 4×4×4 k-mesh, 1 k-point for the optics, 30 empty bands): 78 s on 4 vCPUs (Intel Xeon).", "Together these used 19 vCPU-minutes."]}}